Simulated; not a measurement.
{"formula": "MoSeS", "space_group": "P-3m1", "property": "point defect", "of": {"defect": "F on Se's site"}, "method": {"name": "DD-RSH-CAM supercell at one k-point, with the atoms held where r²SCAN+rVV10 left them after a search in PBEsol, and corrected for its size", "program": "VASP 6.6.1, with our DFT code for the band gap and the permittivities, and pydefect 0.10.1 for the correction", "known_error": "Seventeen donors' levels were 0.19 eV from measured ones on average, but the six deeper than 0.1 eV were 0.4 off and the worst 1.7."}, "notes": ["Charges from +1 to −1 were calculated, in a supercell of 54 atoms whose images lie 9.7 Å apart. There, at one mean-value k-point, away from Γ, VASP relaxed eleven defect structures with PBEsol, and then, with r²SCAN+rVV10, the best at each charge that the defect held. A relaxation stops, often at its first step in the second functional, once it is predicted to gain under 4 meV more in the first or 8 meV in the second, and that gain is counted. One that runs out of steps may have up to 50 meV left. The size correction (after Kumagai and Oba) uses a static permittivity of 6.3 to 15.8 by axis.", "VASP then ran DD-RSH-CAM on three of the defect's structures and on the perfect cell, with the atoms held. Those are the states that were stable in r²SCAN or might become so, and the hybrid hasn't tested any other charge. The valence-band top is the perfect cell's highest level, moved by r²SCAN's step from its k-point to the true top, and the gap of 1.2 eV is DD-RSH-CAM's by our DFT code. DD-RSH-CAM's share of exact exchange falls from 100% at short range to 8% at long range, which is the inverse of the crystal's electronic permittivity, and is half way between at 0.4 Å. Where a band edge is made of d levels whose shell isn't full, DD-RSH-CAM's gap can be far too wide: by 1 to 3 eV in the monoxides from MnO to NiO (Liu et al., 2020, J. Phys.: Condens. Matter 32, 015502). In our tests it is 0.7 eV too wide in TiO₂, whose shell is empty, and in LiCoO₂, whose cobalt has no moment, it is 6.5 eV where HSE06 gives 4.2.", "Only the nearest neighbours are listed, so longer bonds may be left out."], "caution": "The crystal's structure or ground state is in some doubt; see the notes after the results.", "structure": {"cell": {"a": 3.238, "c": 12.775}, "sites": [["Mo", "2d", "1/3", "2/3", 0.2401], ["Se", "2d", "1/3", "2/3", 0.6276], ["S", "2d", "1/3", "2/3", 0.8791]], "relaxed_in": "r²SCAN+rVV10", "starting_structure": "a calculated one from the Open Quantum Materials Database"}, "values": {"host_band_gap_eV": 1.24, "stable_charges": [1, 0], "transition_levels": [{"charges": "+1/0", "above_valence_band_eV": 0.31, "below_conduction_band_eV": 0.93}]}, "ground_state": {"method": "r²SCAN+rVV10", "program": "our DFT code", "energy_above_hull_meV_per_atom": 10, "magnetic_order": "none"}, "notes_on_the_results": {"notes": ["As the Fermi level rises through the gap, the defect's charge goes from +1 to 0. (+1/0) lies 0.31 eV above the valence-band top and 0.93 eV below the conduction-band bottom. No negative state was found to be stable in the gap (though the crossing (0/−1) lies only 0.08 eV inside the conduction band).", "Counting from the valence-band top, the study from r²SCAN+rVV10's energies, in HSE06's gap of 1.3 eV, has (+1/0) at 0.46 eV; (0/−1) at 1.24 eV. That puts (+1/0) 0.81 eV and (0/−1) 0.03 eV below HSE06's conduction-band bottom.", "At a charge of +1, it has 3 Mo at 2.21 Å, where Se had 3 Mo at 2.52 Å, and lies 0.5 Å off the site. At a charge of 0, with one unpaired electron and 74% of the atoms' spin on one Mo, it has 3 Mo at 2.15 to 2.67 Å, where Se had 3 Mo at 2.52 Å, and lies 0.5 Å off the site.", "The remaining notes are on the crystal's structure and ground state.", "At its size, the gap in r²SCAN+rVV10 is typically 20 to 40% too narrow, by our tests, and can be under half the real one."]}, "run_times": {"this_property": ["Our DFT code, r²SCAN DFPT permittivity and Born charges with their ground state (6 atoms, 225 k-points, further k-points of its own for the field's response): 11 s on 16 vCPUs (AMD EPYC).", "Our DFT code, RPA@r²SCAN dielectric matrix at one q-point with its ground state (6 atoms, 9 k-points, 1,041 empty bands, 150 eV screening cutoff): 19 s on 16 vCPUs (Intel Xeon).", "Our DFT code, DD-RSH-CAM single point, 2 runs (6 atoms, 225 k-points): 33 to 36 s each on 16 vCPUs (AMD EPYC).", "Our DFT code, DD-RSH-CAM's screened stand-in single point with band energies (6 atoms, 225 k-points, bands at 1 k-point): 36 s on 16 vCPUs (AMD EPYC).", "Our DFT code, r²SCAN single point, 2 runs (6 atoms): 5 s (98 k-points) and 9 s (432 k-points) on 4 vCPUs.", "Our DFT code, r²SCAN single point with band energies, 3 runs (6 atoms, 225 k-points): from 5 s (bands at 21 k-points) to 13 s (bands at 179 k-points) on 4 vCPUs (AMD EPYC), summing to 26 s.", "Our DFT code, HSE06 single point with band energies (6 atoms, 225 k-points, bands at 1 k-point): 59 s on 16 vCPUs (AMD EPYC).", "Our DFT code, HSE06 single point (6 atoms, 225 k-points): 38 s on 16 vCPUs (AMD EPYC).", "Our DFT code, r²SCAN single point with band energies (6 atoms, 225 k-points, bands at 4 k-points): 6 s on 4 vCPUs (AMD EPYC).", "Our DFT code, r²SCAN DFPT Γ-point phonons, permittivity and Born charges with their ground state (6 atoms, 225 k-points, further k-points of its own for the field's response): 25 s on 16 vCPUs (AMD EPYC).", "pydefect, finite-size charge corrections, 12 runs: 2 s each on 4 vCPUs (Intel Xeon), summing to 24 s.", "Its runs, timed or not, include those on the perfect crystal, and the semilocal search for the defect's structures."]}}